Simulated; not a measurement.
{"formula": "DyRu2P2", "space_group": "I4/mmm", "property": "relaxed structure and formation energy", "method": {"name": "r²SCAN", "program": "our DFT code", "known_error": "On compounds of trivalent lanthanides with 4f in the core in our tests, it missed measured volumes by 1.5% and five formation enthalpies by 0.1 eV per atom on average. Its competing phases and elements may have used one too. Put on one zero, their energies agreed within 0.13 meV per atom in nine of ten, but about one magnetic run in fifty ended in another state."}, "notes": ["A learned potential took the relaxation's first steps, and DFT finished it. No distortion of lower symmetry was looked for, except any that an order of spins or orbitals brings, so the crystal may be unstable against one.", "The hull is built from a list of measured and predicted phases of these elements, in the same method. Most of those were relaxed by a learned potential and then loosely by DFT, which in a few left the potential's cell as it was.", "The states at the Fermi level are averaged over about 0.1 eV.", "Our list of phases has no other structure of this formula, so none was compared.", "Dy is calculated as trivalent, with its 4f electrons held in the core, so their moment and levels are left out. Its PAW file is pslibrary's, regenerated with an added f projector that was set by agreement with VASP.", "Holding 4f in the core leaves false steps in formation energy from one lanthanide to the next. The energy above the hull mostly cancels these steps. A frozen 4f shell overstates the lanthanides' contraction. In our r²SCAN tests against measured cells, insulators' volumes were typically 2% too large with Pr or Nd and 1 to 2% too small with Dy to Tm, against 0.5% too large with Y, La or Lu."], "values": {"formation_energy_eV_per_atom": -1.147, "energy_above_hull_meV_per_atom": 0, "band_gap_eV": 0.0, "states_at_fermi_level_per_eV_per_atom": 0.37, "unenhanced_sommerfeld_coefficient_mJ_per_K2_per_mol_of_atoms": 0.86, "density_g_per_cm3": 9.16, "volume_Å3_per_atom": 15.46, "magnetic_order_without_4f_moments": "none", "dimensions_of_bonding": 3, "is_polar": false, "nearest_neighbours_Å": {"Ru–P": 2.34, "Dy–P": 3.09}, "neighbours": {"Dy": "8 P at 3.09 Å and 8 Ru at 3.12 Å [2 more P at 3.57 Å]", "Ru": "4 P at 2.34 Å, 4 Ru at 2.85 Å and 4 Dy at 3.12 Å [RuP₄ tetrahedron, angles 105 to 119°]", "P": "4 Ru at 2.34 Å, 1 P at 2.39 Å and 4 Dy at 3.09 Å"}, "lowest_mixture_of_other_formulas": [{"formula": "Dy5Ru19P12", "space_group": "P-62m", "share_of_atoms": 0.697, "formation_energy_eV_per_atom": -0.948, "structure_is_from": "the Materials Project"}, {"formula": "DyP", "space_group": "Fm-3m", "share_of_atoms": 0.206, "formation_energy_eV_per_atom": -1.877, "structure_is_from": "the Materials Project"}, {"formula": "RuP2", "space_group": "Pnnm", "share_of_atoms": 0.097, "formation_energy_eV_per_atom": -0.69, "structure_is_from": "the Materials Project"}], "energy_above_that_mixture_meV_per_atom": -32}, "structure": {"cell": {"a": 4.029, "c": 9.526}, "sites": [["Dy", "2a", 0, 0, 0], ["Ru", "4d", 0, 0.5, 0.25], ["P", "4e", 0, 0, 0.3746]], "relaxed_in": "r²SCAN", "before_relaxation": {"source": "a calculated one from the Materials Project", "space_group": "I4/mmm", "cell": {"a": 4.034, "c": 9.513}, "sites": [["Dy", "2a", 0, 0, 0], ["Ru", "4d", 0, 0.5, 0.25], ["P", "4e", 0, 0, 0.3746]]}}, "notes_on_the_results": {"notes": ["The formation energy is relative to hcp Dy (taken without spin, though weak 5d moments would lower it by about 20 meV per atom), hcp Ru and black P (measured enthalpies usually start from red P or else from white P, which lies higher).", "The relaxed crystal is itself among the listed phases, one from the Materials Project, and the Materials Project or the COD lists a sample in its space group.", "No lower state came from starting with parallel spins."]}, "run_times": {"relaxation_and_ground_state": ["Our DFT code, r²SCAN single point, 5 runs (5 atoms): from 5 s (400 k-points, light settings) to 9 s (1,152 k-points) on 4 vCPUs (AMD EPYC), summing to 35 s.", "Our DFT code, r²SCAN relaxation, 2 runs (5 atoms, 5 steps): 10 s (512 k-points) and 16 s (1,152 k-points) on 4 vCPUs (AMD EPYC).", "Our DFT code, r²SCAN single point with band energies (5 atoms, 576 k-points, bands at 284 k-points): 12 s on 4 vCPUs (AMD EPYC).", "Together these used 4.9 vCPU-minutes."]}}